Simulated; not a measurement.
{"formula": "FeSbSe", "space_group": "Pmn2_1", "property": "magnetic ground state among collinear orders", "method": {"name": "r²SCAN", "program": "dft", "known_error": "On metals of V to Ni other than oxides and halides in our tests, it told rightly whether a magnet has a net moment or is an antiferromagnet in 82 of 96, made strong magnets' net moments 14% too large on average, and gave moments to 13 of 22 that have no magnetic order. Its competing phases and elements may have used any of our builds. Put on one zero, their energies agreed within 0.13 meV per atom in nine of ten, but about one magnetic run in fifty ended in another state."}, "notes": ["The moments are spins alone, and a site's is that within a sphere whose radius is about 0.4 of its atom's shortest bond.", "The values with spin–orbit coupling rest on a further run, with no atom moved and the spins started along c. All the others leave it out.", "Plain r²SCAN's moments in the antiferromagnetic metals that we tested were about right where the measured ones are large, but 1 to 2 μB too high where those are about 2 μB or less. Plain r²SCAN also gives moments, small or large, to many metals that have no magnetic order."], "caution": "Some of these results are doubtful; see the notes after them.", "values": {"magnetic_order": "antiferromagnetic", "kind_of_order_is_decided_in_this_method": true, "net_moment_μB_per_formula_unit": 0.0, "site_moments_μB": {"Fe": [1.45, -1.45], "Se": [0.03, -0.03]}, "with_spin_orbit": {"sizes_of_spin_moments_μB": {"Fe": 1.46}}, "without_it_on_the_same_k_points": {"sizes_of_spin_moments_μB": {"Fe": 1.46}}, "list_of_orders": [{"order": "the ground state's order (spins opposed in none of the Fe–Fe pairs at 3.48 Å, all at 4.26 Å, all at 4.54 Å and none at 5.25 Å)", "energy_meV_per_magnetic_atom": -41}, {"order": "spins opposed in none of the Fe–Fe pairs at 3.48 Å, half at 4.26 Å, half at 4.54 Å and all at 5.25 Å", "energy_meV_per_magnetic_atom": -23}, {"order": "spins opposed in none of the Fe–Fe pairs at 3.48 Å, half at 4.26 Å, half at 4.54 Å and none at 5.25 Å", "energy_meV_per_magnetic_atom": -23}, {"order": "spins opposed in none of the Fe–Fe pairs at 3.48 Å, none at 4.26 Å, all at 4.54 Å and all at 5.25 Å", "energy_meV_per_magnetic_atom": -19.7}, {"order": "parallel spins (1.1 μB on Fe)", "energy_meV_per_magnetic_atom": 0}, {"order": "spins opposed in all of the Fe–Fe pairs at 3.48 Å, half at 4.26 Å, half at 4.54 Å and none at 5.25 Å", "energy_meV_per_magnetic_atom": 31}]}, "structure": {"cell": {"a": 3.51, "b": 5.235, "c": 6.156}, "sites": [["Fe", "2a", 0, 0.229, 0], ["Sb", "2a", 0, 0.4525, 0.361], ["Se", "2a", 0, 0.0509, 0.6359]], "relaxed_in": "r²SCAN", "starting_structure": "a calculated one from the Open Quantum Materials Database"}, "ground_state": {"method": "r²SCAN", "program": "dft", "energy_above_hull_meV_per_atom": 128}, "notes_on_the_results": {"notes": ["By their coarse meshes of k-points, the list's energies can be several meV off.", "Spins are parallel out to 3.51 Å, and opposed in all of the Fe–Fe pairs at 4.28 Å and in all at 4.54 Å. The spins form alternating (001) layers, 3.1 Å apart.", "This is the lowest state found from 18 collinear starts. The list's distances and energies, per Fe, are from rougher runs with fewer k-points, on the structure relaxed from parallel spins. With the two compared states relaxed and with the full k-points, this state lies 43 meV per Fe below parallel spins. The list leaves out further states, from −14.8 up.", "The ground state's bands, in r²SCAN, touch or overlap only slightly, and that functional can close a real gap."]}}